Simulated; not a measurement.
{"fragment": "AlH2", "formula": "AlH2", "face": "Pt(111)", "about": "Part of a network of reactions for the thermal atomic layer deposition of Pt on itself. The slab was cut from the crystal at rev-vdW-DF2's lattice (a = 3.954 Å), and is 6.8 Å thick, with its lowest 50% of atoms held. In rev-vdW-DF2's tests of this slab with Cl, CO and an adatom, a finer k-mesh than the energies' moved an energy of adsorption by up to 0.02 eV (1.5%), a wider cell (where the site was the same) by 0.03 eV (1.7%), and more held layers by 0.04 eV (2.7%), where the percentages are of those energies' mean size.", "method": "Plane-wave PAW DFT. rev-vdW-DF2 made the structures and vibrations, from starts that learned potentials proposed, and r²SCAN+rVV10, optB88-vdW and RPBE are single points on those structures. optB88-vdW is close kin to rev-vdW-DF2, so their agreement shows little, and RPBE has no dispersion, so it binds large fragments too weakly. A star marks what is adsorbed. Each fragment is alone in its cell on a clean face, where a film that grows is crowded and rough. Energies are electronic, with no zero-point energy unless they say so. The slab is Pt76, with its lowest 38 atoms held, in a cell of 1.29 nm² by 22.5 Å, with a dipole correction. Its k-mesh is 2×2 shifted for structures and 3×3 shifted for energies, which are extrapolated from a Gaussian smearing of 0.2 eV. Each energy had a search for lower electronic states. rev-vdW-DF2's also tested for a magnet, and the other methods have spin only where it found one. Free molecules and solids were relaxed in rev-vdW-DF2 too, in cells and meshes of their own, and each method has one cutoff for them and the slab. Atoms count as bonded within 1.22 times the sum of their covalent radii plus 0.1 Å, and hollows of different stacking aren't told apart. Wavenumbers are with the slab held still, so by the reduced mass the stretch of a bond to one of its atoms is too low, by up to about half where that atom is much the lighter.", "search": "The learned potential PET-MAD relaxed 32 starts, which were made by docking it at random sites. It then tried 16 changes to the lowest. Another learned potential relaxed 96 more starts. DFT relaxed 2 of the proposed structures.", "known_errors": ["Against 9 binding energies of H, O and small molecules on Ru, Rh and Ir, derived from measurements, the mean absolute error was 0.33 eV (29% of the mean size) in rev-vdW-DF2, 0.49 (43%) in r²SCAN+rVV10, 0.33 (29%) in optB88-vdW and 0.29 (25%) in RPBE. In rev-vdW-DF2, all of them were too strong. RPBE's error is mostly that of NH₃ and two alkanes, which it binds too weakly or not at all. In rev-vdW-DF2, 7 differences between them of over 0.2 eV (0.61 on average) were 25% off, and 100% had the right sign. So rev-vdW-DF2 missed our pass mark (0.2 eV and 25%, with differences under 50% off and 85% right in sign). Trends between faces are barely tested. No measured case had a halogen, a precursor or a large ligand, or was on Mo or a compound.", "In all 26 whole reactions that were checked against tabulated enthalpies (of metal halides, carbonyls and RuO₄), all four methods put the way from the gaseous precursor to the film too far uphill, by a mean 1.6 to 1.9 eV a molecule (47% to 57% of the mean size). Their spread doesn't show this error, and how it's shared among the steps is unknown.", "A random 75 early fragments were searched again, about three times as hard and from another seed. In rev-vdW-DF2 that found a state over 0.1 eV lower (3% of a mean formation energy) in 6 of them, by at most 0.8 eV. The larger ones among them had had about 50 to 65 starts on PET-MAD, where later ones have 112."], "first_starts_that_became_something_else_on_PET-MAD": {"AlH* + H*": 16, "Al* + 2 H*": 14}, "formation_energy_eV": {"reaction": "Al(solid) + H2(g) → AlH2*", "rev-vdW-DF2": -2.03, "r²SCAN+rVV10": -2.34, "optB88-vdW": -2.0, "RPBE": -1.41, "range": "0.93 eV, 48% of their mean size (0.34 eV without RPBE)", "signs": "agree"}, "in_rev-vdW-DF2": {"bonded": "Al to 3 Pt; H to 1 Pt (×2)", "bonds_to_the_slab_Å": {"Al1–Pt(s)": [2.36, 2.46, 2.46], "H2–Pt(s)": [1.6], "H3–Pt(s)": [1.6]}, "bader_charge_e": 1.37, "bader_charges_e": {"Al1": 1.57, "H2": -0.1, "H3": -0.1}, "work_function_eV": {"clean": 5.95, "with_it": 5.35}, "d_band_centre_of_the_bonded_atoms_when_clean_eV": -2.18, "largest_move_of_a_slab_atom_Å": 0.2, "wavenumbers_cm-1": "187 216 296 309 322 327 350 1950 1958", "poses_and_their_eV_above_it_on_the_structures_mesh": [["Al to 3 Pt; H to 1 Pt (×2)", 0.0], ["Al to 3 Pt; H to 1 Pt (×2)", 0.02]], "structure_Å": "Al1 0.00 0.00 1.77; H2 0.63 2.03 1.71; H3 -2.13 -0.04 1.72; Pt(s) -1.84 -0.06 0.14; Pt(s) 0.94 -1.27 0.03; Pt(s) 0.58 1.74 0.14"}, "run_times": ["a search for a fragment's poses with the learned potential PET-MAD (79 atoms): 183 s on 16 vCPUs (AMD EPYC).", "relaxations with a learned potential, and not DFT (79 atoms): 10 s on one shared H100.", "rev-vdW-DF2 relaxation of a slab, 3 runs (76 to 79 atoms): 85 to 326 s each on 16 vCPUs (Intel Xeon).", "rev-vdW-DF2 single point on a slab, with a search for lower electronic states, 3 runs (76 to 79 atoms): 46 to 482 s each on 16 vCPUs (AMD EPYC, Intel Xeon).", "r²SCAN+rVV10 single point on a slab, with a search for lower electronic states, 2 runs (76 to 79 atoms): 208 to 511 s each on 16 vCPUs (AMD EPYC, Intel Xeon).", "optB88-vdW single point on a slab, with a search for lower electronic states, 2 runs (76 to 79 atoms): 71 to 87 s each on 16 vCPUs (AMD EPYC).", "RPBE single point on a slab, with a search for lower electronic states, 2 runs (76 to 79 atoms): 78 to 98 s each on 16 vCPUs (AMD EPYC, Intel Xeon).", "rev-vdW-DF2 force constants of an adsorbate by finite differences in the DFT code (79 atoms): 345 s on 16 vCPUs (AMD EPYC)."]}